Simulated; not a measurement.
{"formula": "BiScO3", "space_group": "C2/m", "property": "spin–orbit splittings at the band edges", "method": {"name": "r²SCAN with spin–orbit coupling", "program": "dft", "known_error": "In our tests on 11 semiconductors with no atom heavier than tellurium, r²SCAN's split-off energies were typically 5% under the measured ones (in Carrier and Wei, arXiv:cond-mat/0403409), while its gaps are usually too narrow, and its spin splittings have had only one test against measurement (Sakano et al., arXiv:1205.3005)."}, "notes": ["The bands, and so the gap, were made self-consistent with spin–orbit coupling, with no atom moved.", "The crystal has an inversion, which with time reversal keeps every level twofold, so no band's spins are split.", "Coordinates of k are in the reciprocal axes of the conventional cell.", "The remaining notes are on the crystal's structure and ground state.", "With spin–orbit coupling a gap in r²SCAN is usually too narrow, so it needn't be nearer the real one than the gap without."], "structure": {"cell": {"a": 11.039, "b": 3.971, "c": 6.573, "beta": 97.07}, "sites": [["Bi", "4i", 0.124, 0, 0.3504], ["Sc", "4i", 0.3658, 0, 0.0815], ["O", "4i", 0.1651, 0, 0.0093], ["O", "4i", 0.3167, 0, 0.3782], ["O", "4i", 0.4475, 0, 0.8021]], "relaxed_in": "r²SCAN", "starting_structure": "a calculated one from the Alexandria database"}, "values": {"r²SCAN_gap_without_the_coupling_eV": 2.7, "r²SCAN_gap_with_the_coupling_eV": 2.48, "valence_top_at": "near k = (0, 0.44, 0)", "conduction_bottom_at": "near k = (0.75, 0, 0.42)", "valence_spin_splitting_meV": 0, "valence_spin_splitting_coefficient_α_eV_Å": 0, "conduction_spin_splitting_meV": 0, "conduction_spin_splitting_coefficient_α_eV_Å": 0}, "ground_state": {"method": "r²SCAN", "program": "dft", "energy_above_hull_meV_per_atom": 38, "magnetic_order": "none"}, "notes_on_the_results": {"notes": ["Without the coupling, neither edge is a threefold level that lies clear of the other bands, so no split-off energy is given.", "The remaining notes are on the crystal's structure and ground state.", "Another structure of this formula, one from the Materials Project in space group C2/c, lies 13 meV per atom below the crystal.", "Without spin–orbit coupling, a wide gap in r²SCAN of an oxide of Bi is typically within about 10% of the measured edge of absorption."]}, "run_times": {"this_property": ["r²SCAN+SOC single point with band energies (10 atoms, 72 k-points, with a search for the band edges over many further k-points): 9 s on 16 vCPUs (AMD EPYC)."]}}